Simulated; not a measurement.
{"formula": "C12H14ClN5O2S", "space_group": "P-1", "property": "electric field gradients and quadrupole couplings", "method": {"name": "r²SCAN+rVV10", "program": "dft", "known_error": "In our tests on 74 crystals, 83 quadrupole couplings of various elements lay typically 10% from the measured ones, and within 25% four times in five, though small ones can be far off."}, "notes": ["The gradients are for atoms at rest. Vzz is the tensor's principal value of largest size. A coupling is the size of eQVzz/h, for the isotope's tabulated quadrupole moment Q (Stone, IAEA, INDC(NDS)-0833, 2021). A site's number counts its element's sites in the structure's order.", "Our tests had no ²H, and no ¹⁴N in a molecule. Where water or a CH₃, NH₃ or NH₄ group turns, a measured coupling is an average, and can be far smaller.", "The remaining notes are on the crystal's structure and ground state.", "In a crystal of molecules, the gap in r²SCAN+rVV10 was typically 35 to 45% narrower than by G₀W₀ in our tests."], "caution": "Some of these results are doubtful; see the notes after them.", "structure": {"cell": {"a": 7.198, "b": 8.826, "c": 11.398, "alpha": 89.1, "beta": 96.47, "gamma": 102.86}, "sites": [["C", "2i", 0.1134, 0.4777, 0.2926], ["C", "2i", 0.1674, 0.2299, 0.3834], ["C", "2i", 0.1947, 0.1194, 0.2136], ["C", "2i", 0.226, -0.0008, 0.1331], ["C", "2i", 0.2446, 0.0359, 0.8181], ["C", "2i", 0.2575, 0.9733, 0.9312], ["C", "2i", 0.3054, 0.5961, 0.3164], ["C", "2i", 0.2757, 0.9538, 0.7226], ["C", "2i", 0.304, 0.829, 0.9484], ["C", "2i", 0.3211, 0.8096, 0.7406], ["C", "2i", 0.3365, 0.7467, 0.8524], ["C", "2i", 0.4268, 0.5989, 0.2231], ["H", "2i", 0.0276, 0.4858, 0.3643], ["H", "2i", 0.0899, 0.3286, 0.0084], ["H", "2i", 0.0364, 0.4998, 0.2084], ["H", "2i", 0.1143, 0.8919, 0.1363], ["H", "2i", 0.1226, 0.9099, 0.4265], ["H", "2i", 0.2224, 0.3717, 0.9126], ["H", "2i", 0.2091, 0.1485, 0.8063], ["H", "2i", 0.2791, 0.7126, 0.3263], ["H", "2i", 0.3448, 1.0103, 0.4586], ["H", "2i", 0.2625, 0.0034, 0.6355], ["H", "2i", 0.3149, 0.7773, 0.0347], ["H", "2i", 0.3655, 0.9719, 0.162], ["H", "2i", 0.3846, 0.5692, 0.399], ["H", "2i", 0.374, 0.6352, 0.8661], ["O", "2i", 0.0887, 0.3567, 0.9258], ["O", "2i", 0.2213, 0.062, 0.0185], ["N", "2i", 0.1416, 0.3208, 0.2896], ["N", "2i", 0.1592, 0.2543, 0.1845], ["N", "2i", 0.1989, 0.0987, 0.3325], ["N", "2i", 0.2424, 0.9693, 0.3906], ["N", "2i", 0.5227, 0.6007, 0.1483], ["S", "2i", 0.1725, 0.2671, 0.5273], ["Cl", "2i", 0.357, 0.7063, 0.6187]], "relaxed_in": "r²SCAN+rVV10", "starting_structure": "a measured one from the Crystallography Open Database"}, "values": {"sites": {"C1": {"Vzz_1e21_V_per_m2": 3.67, "asymmetry": 0.73}, "C2": {"Vzz_1e21_V_per_m2": -1.45, "asymmetry": 0.24}, "C3": {"Vzz_1e21_V_per_m2": -2.17, "asymmetry": 0.19}, "C4": {"Vzz_1e21_V_per_m2": 3.79, "asymmetry": 0.48}, "C5": {"Vzz_1e21_V_per_m2": 2.29, "asymmetry": 0.18}, "C6": {"Vzz_1e21_V_per_m2": -3.54, "asymmetry": 0.23}, "C7": {"Vzz_1e21_V_per_m2": 1.99, "asymmetry": 0.48}, "C8": {"Vzz_1e21_V_per_m2": 2.57, "asymmetry": 0.21}, "C9": {"Vzz_1e21_V_per_m2": 2.12, "asymmetry": 0.2}, "C10": {"Vzz_1e21_V_per_m2": 3.56, "asymmetry": 0.87}, "C11": {"Vzz_1e21_V_per_m2": 2.82, "asymmetry": 0.27}, "C12": {"Vzz_1e21_V_per_m2": -3.93, "asymmetry": 0.06}, "H1": {"Vzz_1e21_V_per_m2": 2.63, "asymmetry": 0.08, "isotope": "2H", "quadrupole_coupling_size_MHz": 0.182, "highest_NQR_line_MHz": 0.14}, "H2": {"Vzz_1e21_V_per_m2": 4.01, "asymmetry": 0.12, "isotope": "2H", "quadrupole_coupling_size_MHz": 0.277, "highest_NQR_line_MHz": 0.216}, "H3": {"Vzz_1e21_V_per_m2": 2.48, "asymmetry": 0.06, "isotope": "2H", "quadrupole_coupling_size_MHz": 0.172, "highest_NQR_line_MHz": 0.131}, "H4": {"Vzz_1e21_V_per_m2": 2.41, "asymmetry": 0.07, "isotope": "2H", "quadrupole_coupling_size_MHz": 0.167, "highest_NQR_line_MHz": 0.128}, "H5": {"Vzz_1e21_V_per_m2": 3.05, "asymmetry": 0.19, "isotope": "2H", "quadrupole_coupling_size_MHz": 0.21, "highest_NQR_line_MHz": 0.168}, "H6": {"Vzz_1e21_V_per_m2": 3.94, "asymmetry": 0.12, "isotope": "2H", "quadrupole_coupling_size_MHz": 0.272, "highest_NQR_line_MHz": 0.212}, "H7": {"Vzz_1e21_V_per_m2": 2.86, "asymmetry": 0.06, "isotope": "2H", "quadrupole_coupling_size_MHz": 0.198, "highest_NQR_line_MHz": 0.151}, "H8": {"Vzz_1e21_V_per_m2": 2.58, "asymmetry": 0.04, "isotope": "2H", "quadrupole_coupling_size_MHz": 0.178, "highest_NQR_line_MHz": 0.136}, "H9": {"Vzz_1e21_V_per_m2": 3.54, "asymmetry": 0.17, "isotope": "2H", "quadrupole_coupling_size_MHz": 0.244, "highest_NQR_line_MHz": 0.194}, "H10": {"Vzz_1e21_V_per_m2": 2.86, "asymmetry": 0.06, "isotope": "2H", "quadrupole_coupling_size_MHz": 0.197, "highest_NQR_line_MHz": 0.151}, "H11": {"Vzz_1e21_V_per_m2": 2.92, "asymmetry": 0.09, "isotope": "2H", "quadrupole_coupling_size_MHz": 0.202, "highest_NQR_line_MHz": 0.156}, "H12": {"Vzz_1e21_V_per_m2": 2.55, "asymmetry": 0.07, "isotope": "2H", "quadrupole_coupling_size_MHz": 0.177, "highest_NQR_line_MHz": 0.135}, "H13": {"Vzz_1e21_V_per_m2": 2.67, "asymmetry": 0.03, "isotope": "2H", "quadrupole_coupling_size_MHz": 0.184, "highest_NQR_line_MHz": 0.139}, "H14": {"Vzz_1e21_V_per_m2": 2.82, "asymmetry": 0.06, "isotope": "2H", "quadrupole_coupling_size_MHz": 0.195, "highest_NQR_line_MHz": 0.149}, "O1": {"Vzz_1e21_V_per_m2": -14.8, "asymmetry": 0.78, "isotope": "17O", "quadrupole_coupling_size_MHz": 9.16, "highest_NQR_line_MHz": 2.52}, "O2": {"Vzz_1e21_V_per_m2": 18.0, "asymmetry": 0.73, "isotope": "17O", "quadrupole_coupling_size_MHz": 11.1, "highest_NQR_line_MHz": 3.07}, "N1": {"Vzz_1e21_V_per_m2": -7.98, "asymmetry": 0.53, "isotope": "14N", "quadrupole_coupling_size_MHz": 3.94, "highest_NQR_line_MHz": 3.48}, "N2": {"Vzz_1e21_V_per_m2": 8.4, "asymmetry": 0.91, "isotope": "14N", "quadrupole_coupling_size_MHz": 4.15, "highest_NQR_line_MHz": 4.05}, "N3": {"Vzz_1e21_V_per_m2": -8.62, "asymmetry": 0.48, "isotope": "14N", "quadrupole_coupling_size_MHz": 4.26, "highest_NQR_line_MHz": 3.71}, "N4": {"Vzz_1e21_V_per_m2": -12.1, "asymmetry": 0.82, "isotope": "14N", "quadrupole_coupling_size_MHz": 5.99, "highest_NQR_line_MHz": 5.72}, "N5": {"Vzz_1e21_V_per_m2": -7.61, "asymmetry": 0.04, "isotope": "14N", "quadrupole_coupling_size_MHz": 3.76, "highest_NQR_line_MHz": 2.85}, "S": {"Vzz_1e21_V_per_m2": 22.0, "asymmetry": 0.54, "isotope": "33S", "quadrupole_coupling_size_MHz": 36.8, "highest_NQR_line_MHz": 19.3}, "Cl": {"Vzz_1e21_V_per_m2": 34.1, "asymmetry": 0.06, "Vzz_axis": "towards a neighbouring C", "isotope": "35Cl", "quadrupole_coupling_size_MHz": 67.4, "highest_NQR_line_MHz": 33.7}}}, "ground_state": {"method": "r²SCAN+rVV10", "program": "dft", "energy_above_hull_meV_per_atom": 296, "magnetic_order": "none"}, "notes_on_the_results": {"notes": ["By Löwdin's projections, Cl's p orbital along the axis of Vzz holds 1.29 electrons, and the two across it 1.94 each on average. These counts move charge from anions to cations, so they compare only between sites with like neighbours, and to about 0.03 electron. In our tests such counts followed large changes of a gradient, but not always those of about 10%.", "Where the asymmetry is near 1, Vzz's sign and axis say little.", "The remaining notes are on the crystal's structure and ground state.", "Its volume ends 7% smaller than in the measured structure from which it began. The calculation leaves out thermal and zero-point expansion."]}, "run_times": {"this_property": ["r²SCAN+rVV10 single point with electric field gradients (70 atoms, 72 k-points): 37 s on 16 vCPUs (AMD EPYC).", "r²SCAN+rVV10 single point (70 atoms, 72 k-points): 37 s on 16 vCPUs (AMD EPYC).", "Together these used 20 vCPU-minutes."]}}